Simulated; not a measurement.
{"formula": "Ti2Cr3Si4", "space_group": "P2_1/c", "property": "Bader charges", "method": {"name": "r²SCAN, with Bader's analysis of the density", "program": "our DFT code", "known_error": "In our tests on over 100 crystals, our DFT code's and VASP's mean charges of an element differed by 0.01 e in the median, and by about 0.3 e at most, in perchlorates, where our DFT code's match a calculation with all the electrons."}, "notes": ["Sites are numbered by element in the order of the structure's list, and are given only where an element's atoms differ by 0.05 e or more.", "A Bader charge is not an oxidation state: in a salt it's usually smaller, and in an alloy it also counts how the atoms share the space.", "Our own script averages the atoms' charges, and gives any maximum of the density on a bond between two like atoms of a non-metal or metalloid to those atoms.", "Electrons between the atoms, as in an electride, count as an atom's unless the density has a maximum there.", "The remaining notes are on the crystal's structure and ground state.", "r²SCAN puts the magnetic metals Cr, Fe and Co too low in energy beside many of their compounds, so one that has been made can seem unstable, most of all where that element is among its competing phases.", "r²SCAN can give a metal moments that are too large, or that the real one lacks, and can choose the wrong order."], "values": {"mean_charges_e": {"Ti": 1.33, "Cr": 0.41, "Si": -0.97}, "charges_of_unlike_sites_e": {"Cr1": 0.48, "Cr2": 0.37, "Si1": -0.9, "Si2": -1.03}, "mean_basin_volumes_Å3": {"Ti": 10.2, "Cr": 11.0, "Si": 16.4}}, "structure": {"cell": {"a": 6.359, "b": 6.335, "c": 6.272, "beta": 109.67}, "sites": [["Ti", "4e", 0.3097, 0.1686, 0.4398], ["Cr", "2a", 0, 0, 0], ["Cr", "4e", 0.2518, 0.6615, 0.2492], ["Si", "4e", 0, 0.1338, 0.633], ["Si", "4e", 0.4162, 0.5428, 0.6417]], "relaxed_in": "r²SCAN", "starting_structure": "a calculated one from the Alexandria database"}, "ground_state": {"method": "r²SCAN", "program": "our DFT code", "energy_above_hull_meV_per_atom": 19, "magnetic_order": "antiferromagnetic"}, "run_times": {"this_property": ["Our DFT code, r²SCAN single point with Bader charges (36 atoms, 192 k-points, spin-polarised): 2.5 min on 16 vCPUs (AMD EPYC)."]}}